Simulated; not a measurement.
{"formula": "Mn(SeO3)2", "space_group": "P2_1/c", "property": "lattice thermal conductivity", "of": {"temperature_K": 600}, "method": {"name": "the phonons' Boltzmann equation with three-phonon, four-phonon and isotope scattering but none by spins, and wave-like tunnelling between branches, on forces from r²SCAN+U", "program": "The DFT code, phono3py 4.13 and FourPhonon 1.3, with our own scripts for the force constants", "known_error": "In our test of r²SCAN near 300 K on 44 crystals that are bonded in three dimensions, it lay typically 13% above single crystals' measured values and 50% above polycrystals', and one in ten was off by a factor of 2. None of those was a metal or a magnet, or held hydrogen."}, "notes": ["The crystal is taken as perfectly ordered, and any mixing of its elements on one kind of site, as in a solid solution, would usually lower the conductivity, and greatly if their masses differ widely.", "The conductivity is a mean over directions, for the perfect lattice as it is at 0 K, whether or not that survives to this temperature.", "The force constants were fitted to the forces in 78 randomly displaced supercells, with Born charges found by perturbation theory with PBEsol+U, on the crystal as relaxed in that, with a U of 3.9 eV on Mn.", "The forces are those of the ferromagnetic state that was calculated, at 0 K. Heat that the spins carry is left out, and so is their scattering of phonons. That scattering would lower the lattice's part, above all where the spins are disordered. In our test at 300 K, MnF₂, MnO and MnTe, and NiO and Fe₂O₃ with a U, came out at 0.7 to 1.4 times their measured conductivities, but Cr₂O₃ at 3.4 times.", "The strongest bonds set the cubic forces' share, which says little of a loosely held atom.", "The carriers' medians are weighted by the heat that each mode carries, and that of the free path needn't be the product of the other two. These medians follow whichever modes still carry the heat, so more scattering can raise them.", "The carriers' speed along a direction is only its part that way, and the figures that name no direction are of the mean.", "Branches are counted from the lowest at each wavevector.", "The phonons' mesh has 385 wavevectors, and a listed mode's share of the heat is that of all its equivalent wavevectors together. The modes nearest Γ also stand for the longer waves that the mesh misses, so their shares, and those of the lowest frequencies, depend on the mesh.", "Tunnelling between branches is in the conductivity, and is left out of the shares of the heat and of the medians.", "The grains' walls are taken to scatter every phonon. The values by axis within one grain have the bulk crystal's tunnelling.", "An element's sites are numbered in the order in which the structure lists them.", "The heat capacity and the diffusivity too are the vibrations' alone.", "Wavevectors q are in the reciprocal axes of the conventional cell.", "The remaining notes are on the crystal's structure and ground state.", "In our tests on oxides, the gap in r²SCAN with a U missed measured ones by 0.5 eV on average, and was about as often too wide as too narrow.", "r²SCAN+U can choose the wrong magnetic order, or give one to a crystal that really has none."], "values": {"conductivity_W_per_m_K": 5.4, "conductivity_by_axis_W_per_m_K": {"a": 7.5, "b": 3.4, "c": 5.6}, "principal_conductivities_W_per_m_K": [3.4, 5.1, 7.6], "isotopically_pure_conductivity_W_per_m_K": 5.4, "conductivity_in_100_nm_grains_W_per_m_K": 3.9, "conductivity_by_axis_within_one_100_nm_grain_W_per_m_K": {"a": 5.7, "b": 2.5, "c": 4.1}, "frequency_below_which_heat_is_carried_in_100_nm_grains_cm-1": {"50%": 70, "90%": 215}, "percent_of_heat_by_the_lowest_three_branches_in_100_nm_grains": 63, "lattice_thermal_diffusivity_mm2_per_s": 2.0, "isochoric_heat_capacity_MJ_per_m3_K": 2.69, "heat_carriers": {"median_free_path_nm": 30, "median_speed_km_per_s": 2.9, "median_lifetime_ps": 9.3, "percent_of_heat_capacity_that_carries_half_the_heat": 1.1}, "heat_carriers_along_the_best_direction": {"median_speed_km_per_s": 2.4, "median_lifetime_ps": 7.5, "percent_of_heat_capacity_that_carries_half_the_heat": 0.87}, "heat_carriers_along_the_worst_direction": {"median_speed_km_per_s": 1.8, "median_lifetime_ps": 11, "percent_of_heat_capacity_that_carries_half_the_heat": 0.4}, "frequency_below_which_heat_is_carried_cm-1": {"50%": 54, "90%": 146}, "percent_of_heat_by_frequency_cm-1": {"0 to 50": 41, "50 to 100": 38, "100 to 150": 11, "150 to 200": 2, "200 to 250": 2, "250 to 300": 1, "over 300": 4}, "percent_of_heat_by_branch": {"1": 27, "2": 23, "3": 22, "4": 6, "5": 4, "6": 3, "7 to 54": 15}, "modes_that_carry_the_most_heat": [{"branch": 3, "at": "q = (1/11, 0, 0)", "equivalent_wavevectors": 2, "frequency_cm-1": 41, "speed_km_per_s": 5.8, "lifetime_ps": 25, "percent_of_heat": 2.5}, {"branch": 2, "at": "q = (0, 1/7, 0)", "equivalent_wavevectors": 2, "frequency_cm-1": 23, "speed_km_per_s": 3.1, "lifetime_ps": 66, "percent_of_heat": 2.0}, {"branch": 3, "at": "q = (1/11, 0, −1/5)", "equivalent_wavevectors": 2, "frequency_cm-1": 40, "speed_km_per_s": 5.4, "lifetime_ps": 20, "percent_of_heat": 1.9}, {"branch": 1, "at": "q = (0, 1/7, 1/5)", "equivalent_wavevectors": 4, "frequency_cm-1": 20, "speed_km_per_s": 2.9, "lifetime_ps": 43, "percent_of_heat": 1.9}, {"branch": 3, "at": "q = (1/11, 1/7, 0)", "equivalent_wavevectors": 4, "frequency_cm-1": 50, "speed_km_per_s": 4.9, "lifetime_ps": 14, "percent_of_heat": 1.8}, {"branch": 3, "at": "q = (1/11, 1/7, −1/5)", "equivalent_wavevectors": 4, "frequency_cm-1": 46, "speed_km_per_s": 4.5, "lifetime_ps": 15, "percent_of_heat": 1.6}, {"branch": 2, "at": "q = (1/11, 0, −1/5)", "equivalent_wavevectors": 2, "frequency_cm-1": 23, "speed_km_per_s": 3.0, "lifetime_ps": 51, "percent_of_heat": 1.6}, {"branch": 3, "at": "q = (0, 1/7, 0)", "equivalent_wavevectors": 2, "frequency_cm-1": 28, "speed_km_per_s": 3.8, "lifetime_ps": 34, "percent_of_heat": 1.5}], "heat_capacity_weighted_anharmonic_linewidth_percent_of_frequency": 2.6, "cubic_forces_at_classical_thermal_displacements_percent_of_harmonic": 20, "four_phonon_percent_of_heat_carrying_phonons_scattering": 13, "tunnelling_percent_of_conductivity": 8}, "structure": {"cell": {"a": 5.074, "b": 6.812, "c": 8.817, "beta": 124.28}, "sites": [["Mn", "2a", 0, 0, 0], ["Se", "4e", 0.3126, 0.1733, 0.7989], ["O", "4e", 0.1946, 0.0863, 0.2451], ["O", "4e", 0.2866, 0.7172, 0.5862], ["O", "4e", 0.2922, 0.1603, 0.9881]], "relaxed_in": "r²SCAN+U (U = 1.7 eV on Mn)", "starting_structure": "a calculated one from the Materials Project"}, "ground_state": {"method": "r²SCAN+U", "program": "dft", "energy_above_hull_meV_per_atom": 0, "magnetic_order": "ferromagnetic"}, "notes_on_the_results": {"notes": ["The direction of the lowest principal value lies along b.", "The conductivity would be 14% higher without four-phonon scattering, and unchanged in the relaxation-time approximation.", "Our own correction for the longest sound waves, which phono3py's mesh samples poorly, gives 12% of the conductivity.", "Tunnelling isn't calculated again for the mean values without four-phonon scattering, with one isotope of each element and in grains, but is held at 0.42 W/(m K).", "By the fitted force constants, the lowest optical mode at Γ is 78 cm⁻¹, with 61% of its kinetic energy on Se and 39% on O (19% on O2 and 17% on O1); and the lowest mode of the waves that double the cell, at q = (0, 1/2, 1/2), is 45 cm⁻¹, with 44% of its kinetic energy on Se, 33% on O (12% on O3 and 11% on O2) and 23% on Mn.", "A separate calculation of its harmonic spectrum, by frozen waves, found no imaginary mode at its own wavevectors."]}, "run_times": {"this_property": ["Drawing of randomly displaced supercells: 2 s on 4 vCPUs (AMD EPYC).", "r²SCAN+U single point, 82 runs (spin-polarised): from 14 s (54 atoms, 4 k-points) to 76 s (90 atoms, 2×2×2 k-mesh) on 16 vCPUs (AMD EPYC), summing to 40 min.", "PBEsol+U single point (18 atoms, 40 k-points, spin-polarised): 15 s on 4 vCPUs (AMD EPYC).", "PBEsol+U single point (18 atoms, 160 k-points, spin-polarised): 9 s on 16 vCPUs (AMD EPYC).", "PBEsol+U relaxation (18 atoms, 40 k-points, spin-polarised, 7 steps): 13 s on 16 vCPUs (AMD EPYC).", "PBEsol+U single point with band energies, 2 runs (18 atoms, 160 k-points, spin-polarised): 14 s (bands at 37 k-points) and 19 s (bands at 92 k-points) on 16 vCPUs (AMD EPYC).", "PBEsol+U DFPT permittivity and Born charges with their ground state (18 atoms, 60 k-points, 360-point k-mesh for the field's response in a reduced basis, spin-polarised): 4.0 min on 16 vCPUs (AMD EPYC).", "phono3py and FourPhonon, phonon Boltzmann transport with three-phonon scattering and randomly sampled four-phonon processes, after a fit of force constants to given forces (18 atoms, 385 three-phonon q-points): 6.4 min on 16 vCPUs (AMD EPYC).", "Together these used 14 vCPU-hours."]}}